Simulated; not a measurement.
{"formula": "YGa2Sn2", "space_group": "Cmcm", "property": "plasma frequency and Fermi velocity", "method": {"name": "r²SCAN", "program": "The DFT code and BoltzTraP2 26.3.1", "known_error": "In our tests on 28 metals, its plasma frequencies missed the measured ones by 13% in the median and were mostly too high, most of all in the magnets Fe and FeSn, at 1.7 and 2.6 times the measured."}, "notes": ["BoltzTraP2 interpolated the bands from 16435 irreducible k-points. The sums over the Fermi surface are at 300 K, without spin–orbit coupling. The plasma frequency is Drude's, unscreened. All electrons are taken to have one mean free path λ, which isn't calculated. Correlations that make electrons heavier are left out.", "The remaining notes are on the crystal's structure and ground state.", "r²SCAN puts grey tin, the reference for Sn, about 0.1 eV per atom too far below white tin, the metal (against the real difference in Mehl et al., arXiv:2010.07168). So a metal's formation energy can be about 0.1 eV too high for each Sn atom, as our fit to measured intermetallics also finds, with a wide scatter. That changes its energy above the hull only where elemental Sn is a competing phase."], "structure": {"cell": {"a": 4.586, "b": 21.138, "c": 4.648}, "sites": [["Y", "4c", 0, 0.1344, 0.25], ["Ga", "4c", 0, 0.5374, 0.25], ["Ga", "4c", 0, 0.9711, 0.25], ["Sn", "4c", 0, 0.3761, 0.25], ["Sn", "4c", 0, 0.7512, 0.25]], "relaxed_in": "r²SCAN", "starting_structure": "a calculated one from the Alexandria database"}, "values": {"plasma_frequency_eV": 5.37, "rms_fermi_velocity_1e5_m_per_s": 7.8, "resistivity_times_mean_free_path_1e-16_ohm_m2": 14.3, "lowest_plasma_frequency_eV": 4.18, "highest_plasma_frequency_eV": 5.97, "resistivity_times_mean_free_path_along_best_axis_1e-16_ohm_m2": 12.2, "resistivity_times_mean_free_path_along_worst_axis_1e-16_ohm_m2": 21.1}, "ground_state": {"method": "r²SCAN", "program": "dft", "energy_above_hull_meV_per_atom": 159, "magnetic_order": "none"}, "notes_on_the_results": {"notes": ["The plasma frequency is 5.97 eV along a, 5.79 along c and 4.18 along b, with a root mean square of 5.37. On their own k-mesh, these sums have 0.41 states per eV and atom at the Fermi level.", "The resistivity times λ is 12.2 × 10⁻¹⁶ Ω m² along a, 12.5 along c and 21.1 along b, with a harmonic mean of 14.3."]}, "run_times": {"this_property": ["r²SCAN single point with band energies, 24 runs (10 atoms, 200 k-points): from 6 s (bands at 70 k-points) to 67 s (bands at 2,054 k-points) on 16 vCPUs, summing to 15 min.", "BoltzTraP2, band interpolation and Boltzmann transport, 5 runs (10 atoms): from 5 s (5 bands, 70 irreducible k-points) to 75 s (7 bands, 2,895 irreducible k-points) on 4 vCPUs (AMD EPYC), summing to 2.0 min.", "BoltzTraP2, band interpolation and Boltzmann transport, 2 runs (10 atoms, 7 bands): 3.6 min (8,085 irreducible k-points) and 16 min (16,435 irreducible k-points) on 32 vCPUs.", "Together these used 15 vCPU-hours."]}}